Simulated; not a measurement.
{"formula": "AgInTe2", "space_group": "I-42d", "property": "the electronic and static permittivities, Born charges and optical vibrations at Γ", "method": {"name": "the dielectric response, starting from the crystal as relaxed in RPBE", "program": "our DFT code", "as_run": ["Our DFT code calculated the response to a field and the vibrations at Γ by perturbation theory in RPBE, for the relaxed crystal. The k-mesh may be coarse for the vibrations. It wasn't refined further, since a small error in their forces would change the static permittivity by under 4%."], "in_general": "Perturbation theory gives the electronic permittivity and, except in most magnets, the Born charges. Where it can't take the ground state's functional, another stands in. Harmonic vibrations give the ions' part. Against measurements, r²SCAN's electronic permittivity was typically 5% off (HSE06's 2%), at worst 31% high or 66% low, and the top frequency 3%. Across 120 crystals, r²SCAN's static permittivity was typically 4% off below 20, and 21% above. Our DFT code gives the electrons' response and force constants. A repeat uses VASP. Our own scripts take slopes where runs give only forces or Berry phases, impose symmetry and sum rules, find the modes, and apply Gonze and Lee's formulas.", "caveats": ["In our tests r²SCAN's ε∞ was 7% above measurement in GaAs, but 29% in Cu₂O, whose band edge has d states."]}, "notes": ["Our DFT code calculated the response to a field and the vibrations at Γ by perturbation theory in RPBE, for the relaxed crystal. The k-mesh may be coarse for the vibrations. It wasn't refined further, since a small error in their forces would change the static permittivity by under 4%."], "caution": "Some of these results are doubtful; see the notes after them.", "values": {"electronic_permittivity": null, "static_permittivity": null, "refractive_index": null, "birefringence": null, "lowest_optical_vibration_at_Γ_in_cm⁻¹": null, "highest_vibration_at_Γ_without_the_longitudinal_shift_in_cm⁻¹": null, "highest_vibration_at_Γ_with_the_longitudinal_shift_in_cm⁻¹": null}, "structure": {"cell": {"a": 6.678, "c": 13.167}, "sites": [["Ag", "4a", 0, 0, 0], ["In", "4b", 0, 0, 0.5], ["Te", "8d", 0.2476, 0.25, 0.125]], "relaxed_in": "RPBE", "starting_structure": "a measured one from the Crystallography Open Database"}, "notes_on_the_results": {"notes": ["This tool's values are printed only as calculated, and are too unsure to count as results. In RPBE the gap is only 0.09 eV, which is under the limit that we set for relying on the response to a field. The response to a field didn't converge with the k-points. Our DFT code puts the error of ε∞ at 27.", "Electronic permittivity ε∞, with the ions held: 12.69 in the plane of a and b and 14.59 along c, with a mean of 13.32. Well below the gap and above the vibrations, the mean gives a refractive index of 3.650, and the birefringence is 0.258, with the higher index for a field along c. In RPBE, whose gaps are usually too narrow, the least direct gap is only 0.09 eV, so the index and the figures that follow from it may be too large. In our tests r²SCAN's ε∞ was 7% above measurement in GaAs, but 29% in Cu₂O, whose band edge has d states.", "Born charges in e, as means over directions: Ag +1.44, In +2.86, Te −2.15 (principal values −2.91, −1.87 and −1.68).", "Static permittivity, with the ions free and the cell held: 16.0 in the plane of a and b and 18.4 along c, with a mean of 16.8. Of the 3.49 that the ions add to the mean, 0.81 comes from the vibration at 143 cm⁻¹ (kinetic energy 54% Te and 46% In), 0.66 from that at 109 cm⁻¹ (60% Te and 34% Ag) and 0.62 from that at 144 cm⁻¹ (58% Te and 41% In). The lowest vibration that adds 0.1 or more is at 87 cm⁻¹ (65% Ag, 19% Te and 16% In), and adds 0.34. The polar vibrations' mean frequency, weighted by what each adds and taken over inverse squares, is 121 cm⁻¹. That leaves out those under 87 cm⁻¹, which together add only 0.10.", "Optical vibrations at Γ, without the longitudinal shift, in cm⁻¹: 30* (×2), 41*, 48, 51* (×2), 87* (×2), 102, 102, 106, 109*, 109* (×2), 116, 143* (×2), 144*, 146* (×2), 147. Those marked * are infrared-active. The lowest one's kinetic energy is 59% Ag and 34% Te, and the highest one's 57% In and 43% Te. With the field that a long polar wave brings, the highest frequency in any direction is 156 cm⁻¹."], "on_the_method": {"caveats": ["This tool's values are printed only as calculated, and are too unsure to count as results.", "In RPBE, whose gaps are usually too narrow, the least direct gap is only 0.09 eV, so the index and the figures that follow from it may be too large."]}}, "run_times": {"this_calculation": ["Our DFT code, RPBE DFPT Γ-point phonons, permittivity and Born charges with their ground state (8 atoms, 147 k-points, 320-point k-mesh for the field's response in a reduced basis): 2.8 min on 16 vCPUs (AMD EPYC).", "Our DFT code, RPBE DFPT permittivity and Born charges with their ground state (8 atoms, 600 k-points, 720-point k-mesh for the field's response in a reduced basis): 4.8 min on 32 vCPUs (AMD EPYC).", "Together these used 3.3 vCPU-hours."]}}